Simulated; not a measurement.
{"formula": "Ba5IrAu2", "space_group": "C2/c", "property": "Mössbauer parameters", "of": {"nucleus": "193Ir"}, "method": {"name": "r²SCAN", "program": "dft", "known_error": "These runs use's own PAW data, which differ from the ground state's."}, "notes": ["Spin–orbit coupling is left out, which can move the gradients at and beside Ir and Au. In our tests it moved some heavy elements' by next to nothing, and Bi's in Bi₂Se₃ by over half."], "structure": {"cell": {"a": 19.15, "b": 7.773, "c": 8.554, "beta": 96.86}, "sites": [["Ba", "4e", 0, 0.0694, 0.25], ["Ba", "8f", 0.102, 0.3882, 0.9209], ["Ba", "8f", 0.2126, 0.0686, 0.3029], ["Ir", "4c", 0.25, 0.25, 0], ["Au", "8f", 0.0958, 0.2088, 0.568]], "relaxed_in": "r²SCAN", "starting_structure": "a calculated one from the Alexandria database"}, "values": {"sites": {"Ir": {"isomer_shift_mm_per_s": 3.22, "quadrupole_splitting_mm_per_s": 0.86, "Vzz_1e21_V_per_m2": 5.45, "asymmetry": 0.4, "Vzz_axis": "at 14° to its shortest bond (to Ba)"}}}, "ground_state": {"method": "r²SCAN", "program": "dft", "energy_above_hull_meV_per_atom": null, "magnetic_order": "none"}, "notes_on_the_results": {"notes": ["The parameters are for atoms at rest. Velocities are for the γ ray of 73 keV. The splitting has the sign of eQVzz, for the ground level's tabulated quadrupole moment Q of +751 mb (Stone, IAEA, INDC(NDS)-0833, 2021).", "By Löwdin's projections in the DFT code, Ir's d orbitals hold 8.34 electrons, and dxy + dx²−y² − (dxz + dyz)/2 − dz² is +0.04, with z along the axis of Vzz. These counts move charge from anions to cations, so they compare only between sites with like neighbours, and to about 0.03 electron. A positive imbalance makes Vzz more positive, but uneven p orbitals, which aren't counted, often outweigh it.", "The isomer shift is against Ir metal, from the density at the nucleus by a straight line that is fitted to the measured shifts of 7 sites. So few sites make the known error itself unsure, and five of them are complex ions, which we calculated in salts of our own choice.", "The remaining notes are on the crystal's structure and ground state.", "We don't give the energy above the hull, which is in doubt."]}, "run_times": {"this_property": ["r²SCAN single point with electric field gradients (16 atoms, 360 k-points): 89 s on 16 vCPUs (Intel Xeon).", "r²SCAN single point with electric field gradients on a coarser k-mesh as a check (16 atoms, 162 k-points): 3.0 min on 4 vCPUs (Intel Xeon).", "r²SCAN single point (16 atoms, 162 k-points): 56 s on 16 vCPUs (Intel Xeon).", "Together these used 51 vCPU-minutes."]}}